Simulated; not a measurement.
{"formula": "Na5Nd4Ge4O16F", "space_group": "I-4", "property": "Bader charges", "method": {"name": "r²SCAN, with Bader's analysis of the density", "program": "our DFT code", "known_error": "In our tests on ten compounds of lanthanides with 4f in the core, our DFT code's charge on the lanthanide was 0.03 to 0.08 e higher than VASP's, and no other element's differed by more."}, "notes": ["A Bader charge is not an oxidation state: in a salt it's usually smaller, and in an alloy it also counts how the atoms share the space.", "Our own script averages the atoms' charges, and gives any maximum of the density on a bond between two like atoms of a non-metal or metalloid to those atoms.", "The remaining notes are on the crystal's structure and ground state.", "Nd is calculated as trivalent, with its 4f electrons held in the core, so their moment and levels are left out. Its PAW file is pslibrary's, regenerated with an added f projector that was set by agreement with VASP.", "The gap in r²SCAN is usually too narrow, but the 4f levels that are left out, above all Pr's and Tb's, can really lie inside a wide gap, and make the real one narrower still."], "values": {"mean_charges_e": {"Na": 0.89, "Nd": 2.26, "Ge": 2.39, "O": -1.39, "F": -0.85}, "mean_basin_volumes_Å3": {"Na": 9.1, "Nd": 15.9, "Ge": 7.9, "O": 16.2, "F": 12.6}}, "structure": {"cell": {"a": 12.043, "c": 5.692}, "sites": [["Na", "2a", 0, 0, 0], ["Na", "8g", 0.0873, 0.3953, 0.4749], ["Nd", "8g", 0.1156, 0.8182, 0.4741], ["Ge", "8g", 0.1026, 0.2479, 0.9894], ["O", "8g", 0.0345, 0.2167, 0.7249], ["O", "8g", 0.0463, 0.1731, 0.2234], ["O", "8g", 0.1071, 0.3912, 0.0412], ["O", "8g", 0.2044, 0.7603, 0.078], ["F", "2b", 0, 0, 0.5]], "relaxed_in": "r²SCAN", "starting_structure": "a calculated one from the Materials Project"}, "ground_state": {"method": "r²SCAN", "program": "our DFT code", "energy_above_hull_meV_per_atom": 4, "magnetic_order_without_4f_moments": "none"}, "run_times": {"this_property": ["Our DFT code, r²SCAN single point with Bader charges (30 atoms, 81 k-points): 25 s on 16 vCPUs (AMD EPYC)."]}}